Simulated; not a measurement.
{"formula": "Pd15AuIn4", "space_group": "P4/mmm", "property": "Bader charges", "method": {"name": "r²SCAN, with Bader's analysis of the density", "program": "our DFT code", "known_error": "In our tests on over 100 crystals, our DFT code's and VASP's mean charges of an element differed by 0.01 e in the median, and by about 0.3 e at most, in perchlorates, where our DFT code's match a calculation with all the electrons."}, "notes": ["Sites are numbered by element in the order of the structure's list, and are given only where an element's atoms differ by 0.05 e or more.", "A Bader charge is not an oxidation state: in a salt it's usually smaller, and in an alloy it also counts how the atoms share the space.", "Our own script averages the atoms' charges, and gives any maximum of the density on a bond between two like atoms of a non-metal or metalloid to those atoms.", "Electrons between the atoms, as in an electride, count as an atom's unless the density has a maximum there.", "The values leave out spin–orbit coupling."], "values": {"mean_charges_e": {"Pd": -0.22, "Au": -0.16, "In": 0.85}, "charges_of_unlike_sites_e": {"Pd1": 0.01, "Pd2": -0.29, "Pd3": -0.26, "Pd4": -0.29, "Pd5": -0.12, "Pd6": -0.28}, "mean_basin_volumes_Å3": {"Pd": 16.1, "Au": 17.4, "In": 14.5}}, "structure": {"cell": {"a": 4, "c": 19.853}, "sites": [["Pd", "1a", 0, 0, 0], ["Pd", "2e", 0, 0.5, 0.5], ["Pd", "2g", 0, 0, 0.1977], ["Pd", "2g", 0, 0, 0.3989], ["Pd", "4i", 0, 0.5, 0.099], ["Pd", "4i", 0, 0.5, 0.2984], ["Au", "1c", 0.5, 0.5, 0], ["In", "2h", 0.5, 0.5, 0.1987], ["In", "2h", 0.5, 0.5, 0.3996]], "relaxed_in": "r²SCAN", "starting_structure": "a calculated one from the Alexandria database"}, "ground_state": {"method": "r²SCAN", "program": "our DFT code", "energy_above_hull_meV_per_atom": 23, "magnetic_order": "none"}, "run_times": {"this_property": ["Our DFT code, r²SCAN single point with Bader charges (20 atoms, 676 k-points): 47 s on 16 vCPUs (Intel Xeon)."]}}